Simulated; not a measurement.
{"formula": "SrCaTi2N4", "space_group": "P4mm", "property": "refractive index and optical absorption", "method": {"name": "r²SCAN by independent particles, moved to HSE06's gap, without excitons, local fields, phonons or spin–orbit coupling", "program": "dft", "known_error": "In our tests on 54 crystals with direct gaps over 1.2 eV, it missed the refractive index measured below the gap by 3% on average, while Abbe numbers were about a quarter too high, and absorption near the edge was often only half the measured."}, "notes": ["The onsets share the error of HSE06's gap. In our tests on 150 semiconductors to which it gave 1 to 4 eV, HSE06 missed the measured gap by 0.3 eV on average, and was up to about 1 eV too narrow in ionic ones.", "The remaining notes are on the crystal's structure and ground state.", "The gap in r²SCAN is typically 20 to 30% too narrow, by our tests."], "structure": {"cell": {"a": 3.834, "c": 7.605}, "sites": [["Sr", "1a", 0, 0, 0], ["Ca", "1b", 0.5, 0.5, 0.3117], ["Ti", "1a", 0, 0, 0.5708], ["Ti", "1b", 0.5, 0.5, 0.7496], ["N", "1a", 0, 0, 0.3311], ["N", "1b", 0.5, 0.5, 0.9914], ["N", "2c", 0.5, 0, 0.6618]], "relaxed_in": "r²SCAN", "starting_structure": "a calculated one from the Open Quantum Materials Database"}, "values": {"refractive_index_at_long_wavelengths": 2.6, "electronic_permittivity": 6.76, "refractive_index_at_589_nm": 2.93, "refractive_index_at_589_nm_by_polarisation": {"across c": 3.0, "along c": 2.83}, "birefringence_at_long_wavelengths": 0.075, "birefringence_at_589_nm": 0.177, "abbe_number": null, "onset_of_direct_absorption_at_1_per_μm_eV": 1.94, "onset_above_band_gap_eV": 0.0, "onset_of_direct_absorption_at_10_per_μm_eV": 3.34, "direct_absorption_at_589_nm_per_μm": 8.5, "efficiency_of_an_ideal_solar_cell_0.5_μm_thick_by_direct_absorption_percent": 23.9}, "ground_state": {"method": "r²SCAN", "program": "dft", "energy_above_hull_meV_per_atom": 10, "magnetic_order": "none"}, "notes_on_the_results": {"notes": ["Every transition is moved up by 0.77 eV, which makes the least direct gap 1.94 eV, as in HSE06. That is also its band gap.", "The transition across r²SCAN's least direct gap, at Γ, is allowed: its Kane energy 2|p|²/m is 2.61 eV, as a mean over polarisations (3.9 across c and 0.00 along c). That is summed over the 2 transitions within about 0.03 eV of the lowest.", "Some polarisation reaches 1 per μm at 1.94 eV, and at 3.27 eV all of them do, a spread of 1.33 eV. By axis, it is first reached at 1.94 eV across c and 3.27 eV along c.", "Up to 9 eV, the mean ε₂, smoothed, has peaks of 2.0 at 2.2 eV, 7.0 at 5.0 eV, 8.6 at 6.5 eV and 7.2 at 8.2 eV.", "Light of 589 nm lies above the direct gap, so the index there is the real part of a complex one, which we haven't tested and which can change fast with the wavelength. The mean index doesn't rise from 656 nm to 486, where it is 2.94 and 2.75, so it has no Abbe number.", "Sunlight (AM1.5G) offers 16.0 mA/cm² above the band gap of 1.94 eV, of which a film 500 nm thick on a mirror, with no reflection at its front, absorbs 15.8. With only the radiative loss of a perfect absorber with that gap, a film's efficiency would be 23.9%."]}, "run_times": {"this_property": ["HSE06 single point with band energies (8 atoms, 128 k-points, bands at 3 k-points): 23 s on 16 vCPUs (AMD EPYC).", "r²SCAN single point with independent-particle optics, 2 runs (8 atoms, 150 k-points): 17 s (1 k-point for the optics, 31 empty bands) and 3.2 min (45 empty bands) on 4 vCPUs (AMD EPYC).", "Together these used 20 vCPU-minutes."]}}